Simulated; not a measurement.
{"step": "MoF5* + Zn* → MoF4* + ZnF*", "covered_by": "Zn*, 16 in the cell, or 14.3 a nm²", "face": "Mo(110)", "about": "Part of a network of reactions for the thermal atomic layer deposition of Mo on itself. The slab was cut from the crystal at rev-vdW-DF2's lattice (a = 3.149 Å), and is 6.7 Å thick, with its lowest 50% of atoms held. In rev-vdW-DF2's tests of this slab with Cl, CO and an adatom, a finer k-mesh than the energies' moved an energy of adsorption by up to 0.03 eV (1.5%), a wider cell (where the site was the same) by 0.02 eV (0.8%), and more held layers by 0.02 eV (0.9%), where the percentages are of those energies' mean size. ", "method": "Plane-wave PAW DFT in our DFT code. rev-vdW-DF2 made the structures and vibrations, from starts that learned potentials proposed, and r²SCAN+rVV10, optB88-vdW and RPBE are single points on those structures. optB88-vdW is close kin to rev-vdW-DF2, so their agreement shows little. RPBE has no dispersion, so it binds large fragments too weakly, to the slab and to each other. A star marks what is adsorbed. Energies are electronic, with no zero-point energy unless they say so. PET-MAD ran with D3 dispersion. The slab is Mo64, with its lowest 32 atoms held, in a cell of 1.12 nm² by 25 Å, with a dipole correction. Its k-mesh is 2×2 shifted for structures and 3×3 for energies, which are extrapolated from a Gaussian smearing of 0.2 eV. Each energy had a search for lower electronic states. rev-vdW-DF2's also tested for a magnet, and the other methods have spin only where it found one. In a bond or a structure the slab's atoms are marked (s) and the layer's (l), and z is from the slab's highest atom under the layer alone. Atoms count as bonded within 1.22 times the sum of their covalent radii plus 0.1 Å, and hollows of different stacking aren't told apart. Wavenumbers are with the slab held still, so by the reduced mass the stretch of a bond to one of its atoms is too low, by up to about half where that atom is much the lighter. The layer is held still too, so the stretch of a heavy atom's bond to one of its light atoms can be several times too low. The layer serves as the surface. Its atoms stay near their places in the lowest arrangement found in which all touch the slab, and none of the slab's moves by over about 1.8 Å. Each energy is taken against that layer alone. Whatever the equation names is added to the whole layer. Whether such a layer would form, or last at a process's temperature, isn't tested here. Each reactant and product is at its lowest found, in a cell of its own with the whole layer.", "the_layer_alone_in_rev-vdW-DF2": {"copies_by_their_bonds": {"Zn to 4 Mo": 16}, "contacts_of_bonding_length_between_copies": {"Zn–Zn": 32}}, "search": "The learned potential PET-MAD began 18 scans and 40 guesses with the bonds half made, and refined the lowest. DFT tried 3 of its lowest paths, and a lower one may exist. Moves between sites are taken to be faster than the step.", "known_errors": ["Against 15 barriers of small molecules on Ru, Rh, Ir and NiAl, derived from measurements (three are those of functionals that match molecular beams, one of them RPBE), the mean absolute error was 0.41 eV (46% of the mean size) in rev-vdW-DF2, 0.50 (55%) in r²SCAN+rVV10, 0.35 (39%) in optB88-vdW and 0.16 (18%) in RPBE. On average rev-vdW-DF2 put the 7 from the gas 0.56 eV (77%) too low, the 5 splittings on the surface 0.29 eV (31%) too low and the 3 recombinations 0.28 eV (22%) too high. In rev-vdW-DF2, 29 differences between them of over 0.2 eV (0.87 on average) were 58% off, and 86% had the right sign. So rev-vdW-DF2 missed our pass mark (0.2 eV and 25%, with differences under 50% off and 85% right in sign). RPBE met it. Trends between faces are barely tested. No measured case had a halogen, a precursor or a large ligand, or was on Mo or a silicide.", "In all 26 whole reactions that were checked against tabulated enthalpies (of metal halides, carbonyls and RuO₄), all four methods put the way from the gaseous precursor to the film too far uphill, by a mean 1.6 to 1.9 eV a molecule (47% to 57% of the mean size). Their spread doesn't show this error, and how it's shared among the steps is unknown.", "That check is of clean faces. Among spectators only two values were checked, water's binding among O on Ru and CO's barrier to burning among O on Rh (with 0.44 of a layer, against the measured 0.5), and the mean absolute error was 0.18 eV (20% of the mean size) in rev-vdW-DF2, 0.33 (37%) in r²SCAN+rVV10, 0.18 (21%) in optB88-vdW and 0.27 (30%) in RPBE. These are too few for a pass.", "A lower arrangement may exist. A fragment that is no step's reactant has seldom had such a start.", "Of 161 random states and tops on covered faces, a search twice as long from another seed found one lower by over 0.1 eV for 29 (18%), by 1.12 eV at most, and only a higher one for 25. It found one for 1 of the 2 that had none.", "In 14 random cases with no spin in the narrower cells, VASP's r²SCAN+rVV10 gave the saddles' heights over their two ends within 0.008 eV of this program's on average (1.0% of their mean size), and 0.04 eV at worst."], "outcome": "The top is a saddle that was converged on DFT's forces, with a negative curvature along its mode. DFT relaxations from its two sides gave the structures before and after it. Those could stop at 0.05 eV/Å, so either may be a shelf and no true minimum. It's the highest point of a path of several stages, not all of which DFT followed.", "top_above_the_reactants_eV": {"covered": {"rev-vdW-DF2": -0.05, "r²SCAN+rVV10": -0.06, "optB88-vdW": -0.06, "RPBE": -0.06, "range": "0.01 eV, of values near zero (0.01 eV without RPBE)"}}, "rates": {"about": "By transition-state theory, at kT/h over the highest in free energy of the top and the two sides, with no tunnelling, diffusion or count of equivalent paths. Where two fragments meet, a constant is per site, and is to be multiplied by both coverages. The adsorbate's atoms vibrate harmonically on a rigid slab, with imaginary modes and those under 50 cm⁻¹ raised to that, which understates the entropy of what is loosely bound. They leave out the layer's own vibrations and the entropy of its arrangements. The products apart have no energy here, so no rise to them is counted.", "°C": [200, 300, 400], "forward": "In every method its free energy only falls, so it's at the theory's ceiling of kT/h, about 1e13 per s."}, "in_rev-vdW-DF2": {"apart": {"MoF5*": "Mo to 2 Zn; F to 1 Zn (×4)", "Zn*": "Zn to 4 Zn"}, "along_the_path": {"before": {"eV_against_the_top_on_the_structures_mesh": -0.02, "parting_Mo1–F3_Å": 2.12, "forming_F3–Zn7_Å": 3.07, "bonded": "Mo to 2 Zn; F to 1 Zn (×4); Zn to 3 Zn"}, "top": {"eV_against_the_top_on_the_structures_mesh": 0.0, "parting_Mo1–F3_Å": 2.17, "forming_F3–Zn7_Å": 2.27, "bonded": "Mo to 2 Zn; F to 1 Zn (×3); Zn to 3 Zn"}, "after": {"eV_against_the_top_on_the_structures_mesh": -0.3, "parting_Mo1–F3_Å": 2.07, "forming_F3–Zn7_Å": 1.99, "bonded": "Mo to 1 Zn; F to 1 Zn (×3); Zn to 2 Zn"}}, "at_the_top": {"bonds_to_the_slab_Å": {"Mo1–Zn(l)": [2.55, 3.11], "F4–Zn(l)": [2.12], "F5–Zn(l)": [2.09], "F6–Zn(l)": [2.06], "Zn7–Zn(l)": [2.59, 2.69, 2.7]}, "own_bonds_Å": {"Mo1–F2": 1.86, "Mo1–F3": 2.17, "Mo1–F4": 1.99, "Mo1–F5": 2.0, "Mo1–F6": 2.09, "F3–Zn7": 2.27}, "bader_charge_e": -1.23, "bader_charges_e": {"Mo1": 1.9, "F2": -0.58, "F3": -0.74, "F4": -0.69, "F5": -0.69, "F6": -0.7, "Zn7": 0.26}, "work_function_eV": {"the_layer_alone": 4.59, "with_it": 5.02}, "moment_of_the_cell_μB": 1.56, "wavenumbers_cm-1": "23 51 52 66 79 88 101 105 154 169 194 215 227 265 274 309 310 350 423 465 641", "structure_Å": "Mo1 0.00 0.00 4.47; F2 0.09 1.33 5.77; F3 2.07 0.66 4.34; F4 1.11 -1.64 4.27; F5 -1.35 -1.46 4.24; F6 -1.84 0.95 4.19; Zn7 4.17 -0.19 4.20; Zn(l) 0.18 0.98 2.12; Zn(l) 1.17 -1.72 2.16; Zn(l) -1.68 -1.78 2.20; Zn(l) -2.57 0.94 2.27; Zn(l) 3.87 -1.76 2.16; Zn(l) 5.59 0.96 2.21; Zn(l) 2.84 0.99 2.17"}}, "notes": ["The equation's Zn* is a further atom on the whole layer, which is often bound more weakly than the layer's own, and its coverage isn't the layer's. Handing the same piece to the layer's own atoms is another step, the plain splitting.", "The clean face's top is no saddle.", "Where a top lies below the reactants or the products, the barrier is only the rise to the higher of those."], "doubts": ["Some of these results are doubtful; see the notes after them."], "notes_on_the_results": {"doubts": ["In rev-vdW-DF2 4 of 5 starts of MoF5* on the clean face didn't stay as they were. The lowest of those became MoF4* + F*, 0.76 eV below the given state, which may be short-lived.", "On PET-MAD 55 of 64 starts of MoF5* on the clean face broke up, so it may split as it lands. Its state is only the lowest that stayed whole.", "On a rigid slab the saddle has no imaginary mode, so its lowest one is left out of the rates.", "Past the top the new bond has formed, but the products are still joined. DFT didn't follow the rest of the way, so the barrier may be too low."]}, "run_times": ["a search for a fragment's layers with the learned potential PET-MAD (89 atoms): 1,170 s on 16 vCPUs (AMD EPYC).", "anneals by molecular dynamics, and relaxations with a learned potential, and not DFT (80 atoms): 114 s on one shared H100.", "relaxations with a learned potential, and not DFT (80 atoms): 1 s on one shared H100.", "rev-vdW-DF2 relaxation of a slab in our DFT code (80 atoms): 41 s on 16 vCPUs (AMD EPYC).", "rev-vdW-DF2 single point on a slab in our DFT code, with a search for lower electronic states, 4 runs (80 to 87 atoms): 25 to 385 s each on 16 vCPUs (AMD EPYC).", "a search for a fragment's poses with the learned potential PET-MAD (86 atoms): 855 s on 16 vCPUs (AMD EPYC).", "a search for a step's saddles with the learned potential PET-MAD (87 atoms): 1,752 s on 16 vCPUs (Intel Xeon).", "rev-vdW-DF2 search for a saddle and its ends in our DFT code, with the learned potential PET-MAD choosing the steps (87 atoms): 2,006 s on 16 vCPUs (AMD EPYC).", "r²SCAN+rVV10 single point on a slab in our DFT code, with a search for lower electronic states, 2 runs (80 to 87 atoms): 216 to 308 s each on 16 vCPUs (AMD EPYC).", "optB88-vdW single point on a slab in our DFT code, with a search for lower electronic states, 2 runs (80 to 87 atoms): 76 to 232 s each on 16 vCPUs (AMD EPYC).", "RPBE single point on a slab in our DFT code, with a search for lower electronic states, 2 runs (80 to 87 atoms): 56 to 362 s each on 16 vCPUs (AMD EPYC).", "rev-vdW-DF2 force constants of an adsorbate by finite differences in our DFT code, 2 runs (87 atoms): 1,677 to 1,973 s each on 16 vCPUs (Intel Xeon)."]}